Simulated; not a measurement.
{"formula": "KCrUO6", "space_group": "P2_1/c", "property": "Bader charges", "method": {"name": "r²SCAN+U (U = 1 eV on Cr and 1 eV on uranium), with Bader's analysis of the density", "program": "our DFT code", "known_error": "In our tests on over 100 crystals, our DFT code's and VASP's mean charges of an element differed by 0.01 e in the median, and by about 0.3 e at most, in perchlorates, where our DFT code's match a calculation with all the electrons."}, "notes": ["Sites are numbered by element in the order of the structure's list, and are given only where an element's atoms differ by 0.05 e or more.", "A Bader charge is not an oxidation state: in a salt it's usually smaller, and in an alloy it also counts how the atoms share the space.", "Our own script averages the atoms' charges, and gives any maximum of the density on a bond between two like atoms of a non-metal or metalloid to those atoms.", "The values leave out spin–orbit coupling.", "The remaining notes are on the crystal's structure and ground state.", "In our tests on oxides, the gap in r²SCAN with a U missed measured ones by 0.5 eV on average, and was about as often too wide as too narrow.", "With spin–orbit coupling a gap in r²SCAN+U is usually too narrow, so it needn't be nearer the real one than the gap without.", "r²SCAN+U can choose the wrong magnetic order, or give one to a crystal that really has none."], "caution": "The crystal's structure or ground state is in some doubt; see the notes after the results.", "structure": {"cell": {"a": 6.632, "b": 8.313, "c": 10.479, "beta": 103.58}, "sites": [["K", "4e", 0.037, 0.2235, 0.3438], ["Cr", "4e", 0.378, 0.642, 0.9478], ["U", "4e", 0.4852, 0.0207, 0.1776], ["O", "4e", 0.1403, 0.6295, 0.9461], ["O", "4e", 0.2117, 0.0667, 0.1292], ["O", "4e", 0.2412, 0.0251, 0.768], ["O", "4e", 0.4078, 0.709, 0.7876], ["O", "4e", 0.4543, 0.0624, 0.3968], ["O", "4e", 0.4658, 0.6587, 0.5074]], "relaxed_in": "r²SCAN+U (U = 1 eV on Cr and 1 eV on uranium)", "starting_structure": "a measured one from the Crystallography Open Database"}, "values": {"mean_charges_e": {"K": 0.91, "Cr": 2.12, "U": 3.08, "O": -1.02}, "charges_of_unlike_sites_e": {"O1": -0.78, "O2": -0.96, "O3": -0.98, "O4": -1.14, "O5": -1.11, "O6": -1.14}, "mean_basin_volumes_Å3": {"K": 20.8, "Cr": 7.1, "U": 14.2, "O": 16.2}}, "ground_state": {"method": "r²SCAN+U", "program": "our DFT code", "energy_above_hull_meV_per_atom": 0, "magnetic_order": "antiferromagnetic"}, "notes_on_the_results": {"notes": ["The remaining notes are on the crystal's structure and ground state.", "The ground state's band edges weren't searched for again with spin–orbit coupling, so its gap with that may be too wide."]}, "run_times": {"this_property": ["Our DFT code, r²SCAN+U single point with Bader charges (36 atoms, 72 k-points, spin-polarised): 2.2 min on 16 vCPUs (AMD EPYC)."]}}